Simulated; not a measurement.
{"formula": "CaY2S4", "space_group": "Pnma", "property": "effective masses", "method": {"name": "r²SCAN without spin–orbit coupling or phonons, as the bare bands' conductivity masses, averaged over each edge's carriers at 300 K", "program": "The DFT code and BoltzTraP2 26.3.1", "known_error": "In our tests against HSE06 with spin–orbit coupling, r²SCAN's mean masses were 8% off for the electrons of 12 semiconductors and 13% off for the holes of nine, which were mostly too light."}, "notes": ["A carrier's mass is the harmonic mean over directions.", "The distance to the next band is the least at one k-point, among the states within 0.1 eV of the edge.", "The remaining notes are on the crystal's structure and ground state.", "A crystal with this formula and space group has been made, but this one began from another, predicted structure, and needn't have the same arrangement of atoms.", "The gap in r²SCAN is typically 20 to 30% too narrow, by our tests."], "caution": "The crystal's structure or ground state is in some doubt; see the notes after the results.", "structure": {"cell": {"a": 11.997, "b": 3.927, "c": 14.092}, "sites": [["Ca", "4c", 0.247, 0.25, 0.1633], ["Y", "4c", 0.0626, 0.25, 0.3861], ["Y", "4c", 0.0887, 0.25, 0.9024], ["S", "4c", 0.092, 0.25, 0.5771], ["S", "4c", 0.2972, 0.25, 0.8176], ["S", "4c", 0.3696, 0.25, 0.5363], ["S", "4c", 0.4624, 0.25, 0.2834]], "relaxed_in": "r²SCAN", "starting_structure": "a calculated one from the Alexandria database"}, "values": {"electron_mass_mₑ": 0.6, "electron_masses_by_direction_mₑ": {"along b": 0.33, "along c": 0.81, "along a": 1.3}, "electron_density_of_states_mass_mₑ": 0.7, "effective_density_of_conduction_states_at_300_K_per_cm3": 1.5e+19, "conduction_bottom_at": "Γ", "distance_to_the_next_conduction_band_eV": 0.2, "hole_mass_mₑ": 1.1, "hole_masses_by_direction_mₑ": {"along a": 0.5, "along c": 2.2, "along b": 2.5}, "hole_density_of_states_mass_mₑ": 1.6, "effective_density_of_valence_states_at_300_K_per_cm3": 5.2e+19, "valence_top_at": "Γ", "distance_to_the_next_valence_band_eV": 0.0}, "ground_state": {"method": "r²SCAN", "program": "dft", "energy_above_hull_meV_per_atom": 22, "magnetic_order": "none"}, "notes_on_the_results": {"notes": ["The remaining notes are on the crystal's structure and ground state.", "The crystal lies 22 meV per atom above another structure of this formula, one from the Materials Project in space group Pnma too but with its atoms arranged differently."]}, "run_times": {"this_property": ["r²SCAN single point with band energies, 6 runs (28 atoms, 20 k-points): from 12 s (bands at 28 k-points) to 62 s (bands at 320 k-points) on 16 vCPUs (AMD EPYC), summing to 3.9 min.", "r²SCAN single point with band energies (28 atoms, 20 k-points, bands at 1 k-point): 20 s on 4 vCPUs (AMD EPYC).", "BoltzTraP2, band interpolation and Boltzmann transport (28 atoms, 11 bands, 399 irreducible k-points): 16 s on 4 vCPUs (AMD EPYC).", "Together these used 65 vCPU-minutes."]}}